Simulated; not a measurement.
{"what": "The passage of one Pd atom through monolayer h-BN with a single B vacancy, at 4% biaxial tension.", "series": ["Metals through monolayer h-BN with a single B vacancy, at 4% biaxial tension (the metal changes)", "Pd through monolayer h-BN with a single B vacancy, under biaxial tension (the strain changes)"], "method": "Plane-wave PAW DFT in our DFT code, with a smooth cutoff about 510 eV, Gaussian smearing of 0.01 eV, a dipole correction and a search for lower electronic states at each minimum and top. Structures, and every value that names no other method, are from r²SCAN+rVV10 on Γ alone, at its own lattice constant. The values of HSE06+rVV10, rev-vdW-DF2, RPBE are single points at those structures, and not their own minima or saddles. HSE06's rVV10 has our DFT code's own fitted damping. RPBE has no dispersion. The periodic cell is neutral, with one guest, and the sheet free-standing, with no substrate, metal film or field. Energies are static, with no zero-point or thermal terms, and with collinear spin and no spin–orbit coupling.", "search": "The learned potential PET-MAD-S 1.6 proposed the structures: it dropped the atom on up to ten spots of each face (or of one, where they're alike) and put it at 16 random places in the sheet, all within 2.3 Å of the defect's middle, and relaxed 5 ways through, of which 1 had its minima relaxed in DFT. The minima and tops given here were then relaxed in r²SCAN+rVV10, with every atom free and the cell fixed, the tops by a climbing elastic band. The atom was also dropped into the widest channel in r²SCAN+rVV10 itself. The path is the lowest over all those hops, which may be joined through copies by symmetry. Hops that looked far lower than the highest weren't climbed. No path was tried on which the atom stays behind in place of one of the sheet's, so a lower route may exist.", "lab_check": "The barriers are unchecked, as we found no measured one for a metal's passage through a known opening. Against related measurements, mostly on supported sheets or bulk crystals, r²SCAN+rVV10 missed two of our marks. Taking a top under the free atom's energy plus 0.3 eV as passable, it gave 4 of 5 reported outcomes (3 of them inferred with DFT's help), but not the only one that was blocked, Au at bilayer silica. For K on graphene it gave a binding 46% (0.46 eV) stronger, and a height just over 7% lower, than those on graphite, against marks of 25% and 7%. It met our marks on 6 bond lengths in graphene's holes (1.2% off on average; 4 are EXAFS fits of N-doped carbon powders) and on adatoms' sites and magnetism (5 of 6 right, but not Co's site).", "known_errors": "The search can miss a lower path or minimum. A second one, with other random starts and twice the effort, moved 5 of 58 random cases' barriers by over 0.1 eV: one down by 0.4 eV (53%), and four up by 8 to 14%. Another learned potential led DFT to a barrier over 0.1 eV lower in 2 of 27 (by 4 to 5%), and to such a deeper minimum in 1 of 28 (by 7% of its binding). Cells about twice as large moved 10 barriers by 0.05 eV on average (1.5% of their mean, but 45% of the smallest), and their binding energies by up to 7%, though the cases that depend most on the k-mesh weren't among them. In 4 cases VASP, on the same structures, differed by up to 0.02 eV in the barrier (at most 8%) and up to 0.13 eV in the binding energy (29% of that one).", "definitions": "A minimum counts if the guest has pulled none of the sheet's atoms from its place and lies within 3.1 Å of the defect's axis, or else only where no other was found. A landing is the lowest such one that an atom dropped from that side relaxed into, which can lie within the sheet, or at which the proposed paths stopped at over 0.5 Å from the middle on that side, if the way from there has the same top. A barrier is the path's top over that landing, so it leaves out the energy to get away again afterwards. The binding energy is the free atom's and the empty sheet's, less that of the deepest minimum that counts, which needn't lie on the path. A height is over the sheet's middle plane, as that lies about the atom. The solid metal is fcc Pd.", "empty_sheet": {"cell": "N36B35", "unstrained_lattice_constant_A": 2.499, "faces_are_alike": true, "widest_straight_channel_radius_to_the_nuclei_A": 1.78, "buckling_A": 0.0, "cell_moment_muB": {"r²SCAN+rVV10": 1.0, "HSE06+rVV10": 1.0, "rev-vdW-DF2": 1.0, "RPBE": 1.0}, "highest_filled_and_lowest_empty_level_from_the_upper_vacuum_eV": {"r²SCAN+rVV10": [-6.18, -4.76], "HSE06+rVV10": [-6.73, -4.4]}, "about": "This is the lowest form that was found from starts near the plain cut. One whose atoms have hopped to other sites could be lower.", "largest_move_as_the_opening_relaxed_A": 0.3}, "free_atom_moment_muB": {"r²SCAN+rVV10": 0.0, "HSE06+rVV10": 0.0, "rev-vdW-DF2": 0.0, "RPBE": 0.0}, "outcome": "In r²SCAN+rVV10 the opening holds the atom 4.5 eV more tightly than the perfect sheet does, so getting away costs more than passing.", "energies": {"barrier_from_above_eV": {"r²SCAN+rVV10": 0.98, "HSE06+rVV10": 0.98, "rev-vdW-DF2": 1.01, "RPBE": 1.15}, "binding_energy_eV": {"r²SCAN+rVV10": 6.06, "HSE06+rVV10": 5.62, "rev-vdW-DF2": 6.04, "RPBE": 4.98}, "top_over_the_free_atom_eV": {"r²SCAN+rVV10": -5.08, "HSE06+rVV10": -4.64, "rev-vdW-DF2": -5.03, "RPBE": -3.82}, "deepest_minimum_over_the_solid_metal_eV": {"r²SCAN+rVV10": -1.62}, "top_over_the_solid_metal_eV": {"r²SCAN+rVV10": -0.64}, "deepest_minimum_over_an_adatom_on_the_perfect_sheet_eV": {"r²SCAN+rVV10": -4.55, "HSE06+rVV10": -4.44, "rev-vdW-DF2": -4.73, "RPBE": -4.3}, "top_over_an_adatom_on_the_perfect_sheet_eV": {"r²SCAN+rVV10": -3.58, "HSE06+rVV10": -3.46, "rev-vdW-DF2": -3.73, "RPBE": -3.15}}, "agreement": {"barrier_from_above": "The 4 functionals span 0.17 eV (17% of r²SCAN+rVV10's value), and agree on the sign.", "binding_energy": "The 4 functionals span 1.08 eV (18% of r²SCAN+rVV10's value), and agree on the sign.", "top_over_the_free_atom": "The 4 functionals span 1.26 eV (25% of r²SCAN+rVV10's value), and agree on the sign."}, "rates": {"about": "log₁₀ of the passages a second of an atom at the upper landing, by Arrhenius's law with an assumed, and not calculated, attempt frequency of 10¹³ per second. It leaves out getting away on the far side, and the atom's leaving by easier ways.", "at_100_C": {"r²SCAN+rVV10": -0.2, "HSE06+rVV10": -0.2, "rev-vdW-DF2": -0.6, "RPBE": -2.5, "spread_in_decades": 2.3}, "at_400_C": {"r²SCAN+rVV10": 5.7, "HSE06+rVV10": 5.7, "rev-vdW-DF2": 5.4, "RPBE": 4.4, "spread_in_decades": 1.3}}, "landing_from_above": {"height_A": 0.96, "nearest_neighbours_A": {"N": [1.91, 1.98, 1.99]}, "guest_hirshfeld_moment_muB": 0.5, "guest_bader_charge_e": 0.82, "largest_move_of_a_sheet_atom_A": 0.2, "cell_moment_muB": {"r²SCAN+rVV10": 1.0, "HSE06+rVV10": 1.0, "rev-vdW-DF2": 1.0, "RPBE": 1.0}, "highest_filled_and_lowest_empty_level_from_the_upper_vacuum_eV": {"r²SCAN+rVV10": [-4.84, -4.39], "HSE06+rVV10": [-5.63, -4.01]}}, "top_of_the_path": {"height_A": -0.0, "nearest_neighbours_A": {"N": [1.88, 1.88, 1.9]}, "guest_hirshfeld_moment_muB": 0.43, "guest_bader_charge_e": 0.81, "largest_move_of_a_sheet_atom_A": 0.38, "cell_moment_muB": {"r²SCAN+rVV10": 1.0, "HSE06+rVV10": 1.0, "rev-vdW-DF2": 1.0, "RPBE": 1.0}, "highest_filled_and_lowest_empty_level_from_the_upper_vacuum_eV": {"r²SCAN+rVV10": [-5.5, -4.42], "HSE06+rVV10": [-6.34, -4.11]}, "energy_of_bending_the_sheet_alone_eV": 0.58}, "path": {"about": "From above to below, in r²SCAN+rVV10. Energies count from the landing from above, and the images' include the smearing's entropy.", "steps": [{"minimum_eV": 0.0, "height_A": 0.96, "nearest_neighbours_A": {"N": [1.91, 1.98, 1.99]}}, {"hop": "climbed", "top_eV": 0.98, "images_height_A": [0.96, 0.74, -0.0, -0.73, -0.96], "images_eV": [0.0, 0.19, 0.98, 0.2, 0.0], "images_cell_moment_muB": [1.0, 1.0, 1.0, 1.0, 1.0]}, {"minimum_eV": 0.0, "height_A": -0.96, "nearest_neighbours_A": {"N": [1.91, 1.98, 1.99]}}], "crosses_this_far_from_the_axis_A": 0.1}, "structures": {"about": "Cartesian positions in Å, from r²SCAN+rVV10, of the guest and of 24 of the sheet's atoms about its way.", "cell": [[15.596, 0.0, 0.0], [-7.798, 13.507, 0.0], [0.0, 0.0, 14.0]], "empty": ["N 1.55 -0.91 0.00", "B -1.35 2.31 0.00", "N -0.01 1.80 0.00", "N -1.32 3.81 0.00", "B 1.33 -2.32 0.00", "N 2.64 -3.05 0.00", "B 2.66 0.01 0.00", "N 3.95 -0.76 0.00", "B 1.34 2.30 0.00", "N 2.62 1.51 0.00", "B 0.00 4.53 0.00", "N 1.31 3.80 0.00", "B 3.93 -2.27 0.00", "B 3.91 2.26 0.00", "N -3.95 -0.76 0.00", "B -3.92 -2.26 0.00", "N -2.63 -3.04 0.00", "B -2.66 0.02 0.00", "N -1.54 -0.89 0.00", "B -3.92 2.26 0.00", "N -2.62 1.52 0.00", "B 0.00 -4.52 0.00", "B -1.32 -2.31 0.00", "N 0.00 -3.03 0.00"], "landing_from_above": ["Pd 0.00 0.02 1.05", "N 1.55 -0.86 0.17", "B -1.34 2.31 0.06", "N 0.00 1.72 0.19", "N -1.32 3.79 -0.01", "B 1.36 -2.29 0.06", "N 2.65 -3.04 -0.02", "B 2.70 -0.02 0.06", "N 3.98 -0.76 -0.02", "B 1.34 2.31 0.06", "N 2.63 1.51 0.06", "B 0.00 4.53 -0.02", "N 1.32 3.80 -0.01", "B 3.94 -2.27 -0.02", "B 3.92 2.26 0.01", "N -3.98 -0.76 -0.02", "B -3.94 -2.27 -0.02", "N -2.65 -3.04 -0.02", "B -2.70 -0.02 0.06", "N -1.55 -0.86 0.17", "B -3.92 2.26 0.01", "N -2.63 1.51 0.05", "B 0.00 -4.50 0.01", "B -1.36 -2.29 0.06", "N 0.00 -3.00 0.06"], "top_of_the_path": ["Pd -0.12 0.07 0.00", "N 1.52 -0.88 0.00", "B -1.30 2.38 0.12", "N 0.06 1.91 0.35", "N -1.31 3.85 0.03", "B 1.34 -2.32 -0.03", "N 2.64 -3.05 -0.01", "B 2.68 0.00 0.03", "N 3.96 -0.76 0.01", "B 1.37 2.41 0.13", "N 2.63 1.53 0.06", "B 0.01 4.58 0.03", "N 1.35 3.87 0.03", "B 3.92 -2.26 0.00", "B 3.92 2.27 0.03", "N -3.99 -0.79 -0.03", "B -3.96 -2.30 -0.03", "N -2.68 -3.10 -0.03", "B -2.71 -0.07 -0.12", "N -1.62 -1.00 -0.36", "B -3.89 2.24 0.00", "N -2.57 1.48 0.00", "B 0.00 -4.53 -0.03", "B -1.40 -2.39 -0.14", "N -0.01 -3.04 -0.07"]}, "run_times": ["relaxation with r²SCAN+rVV10 in our DFT code (2 atoms): 4 s on 8 vCPUs (AMD EPYC).", "starting structures, relaxed by the learned potential PET-MAD-S 1.6 (71 atoms): 55 s on 4 vCPUs (AMD EPYC).", "r²SCAN+rVV10 relaxations in our DFT code, with searches for lower electronic states, 17 runs (71 to 72 atoms): 61 to 261 s each on 16 vCPUs (AMD EPYC).", "a search for resting places and paths, by the learned potential PET-MAD-S 1.6 (72 atoms): 271 s on 8 vCPUs (Intel Xeon).", "r²SCAN+rVV10 climbing elastic band in our DFT code, with a search for lower electronic states at its top, 2 runs (72 atoms): 460 to 585 s each on 16 vCPUs (AMD EPYC).", "single points in our DFT code, with searches for lower electronic states, by r²SCAN+rVV10, rev-vdW-DF2, RPBE, 4 runs (1 to 72 atoms): 94 to 225 s each on 16 vCPUs (AMD EPYC).", "HSE06+rVV10 single point in our DFT code, started from r²SCAN+rVV10's, with searches for lower electronic states, 2 runs (72 atoms): 18 to 24 s each on one H100.", "single points in our DFT code, with searches for lower electronic states, by r²SCAN+rVV10 (71 atoms): 107 s on 16 vCPUs (Intel Xeon).", "HSE06+rVV10 single point in our DFT code, started from r²SCAN+rVV10's, with searches for lower electronic states, 2 runs (1 to 71 atoms): 22 to 28 s each on one H200.", "r²SCAN+rVV10 relaxation of the solid metal in our DFT code (1 atoms): 19 s on 8 vCPUs (AMD EPYC)."]}